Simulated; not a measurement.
{"series": "on hydroxylated wurtzite ZnO(0001), with 5.6 bridging OH per nm²: ZnEt₂ loses one Et after another, the first as it arrives from the gas", "what_changes": "the number of ligands already lost", "about": "These values are gathered from the members' own records, and the series may have further members that aren't given here. A pair of members is compared in the methods that have both. The methods disagree on it if two put it in opposite orders, each by more than any stated margin, and it's otherwise too close to tell if one is within that margin. Signs are counted likewise. A percentage is null where the mean size is within the margin. Agreement between methods doesn't show that they're right.", "quantities": [{"quantity": "the barrier from the lowest earlier minimum on the surface to the saddle, in eV", "methods_and_checks": ["Plane-wave PAW DFT on slabs in the DFT code, with no zero-point terms. A learned potential proposed the structures, r²SCAN+rVV10 converged them, and any other method is a single point on those. This sort of step missed our check against measurements. Against 4 measured apparent activation energies, of silanes with silica's OH and of water with Al–CH₃, with zero-point terms added, r²SCAN+rVV10 was off by 0.27 eV on average (31% of their mean size), and too low in 2. On the same structures the error was 0.26 eV (30%) in HSE06-D3(BJ), 0.28 eV (33%) in rev-vdW-DF2, 0.48 eV (56%) in RPBE. Of 5 differences over 0.3 eV between those cases, r²SCAN+rVV10 had the right sign in 3, and was off by 0.45 eV (55%) on average. One reference was measured in supercritical CO₂, and one is our slope through two measured rates. No barrier of a metal precursor, or on a nitride, was checked. As a rough test of energies, one molecule's ligand exchanges in r²SCAN+rVV10 released this share of a whole cycle's measured heat, which includes the film's condensation: 72% for Al₂O₃. RPBE has no dispersion term, so can put a state that dispersion binds, as it does a large adsorbed molecule, far too high. The methods' agreement is therefore also counted without it."], "members": [{"member": "0", "note": "Its own record lists a doubt. Its barrier is out of a deeper well, in which a ligand has passed to the surface.", "r²SCAN+rVV10": 1.17, "HSE06-D3(BJ)": 1.21, "rev-vdW-DF2": 0.98, "RPBE": 0.78, "ωB97M-V": 1.31}, {"member": "1", "note": "Its own record lists a doubt. Its step draws two distant sites together, and its energies may be far lower at a closer pair.", "r²SCAN+rVV10": 1.43, "HSE06-D3(BJ)": 1.55, "rev-vdW-DF2": 1.37, "RPBE": 1.38, "ωB97M-V": 1.68}], "agreement": {"margin": 0.03, "all methods but RPBE": {"on_each_member's_sign": {"agree": 2, "disagree": 0}, "on_each_pair's_order": {"agree": 1, "disagree": 0}}, "all methods": {"on_each_member's_sign": {"agree": 2, "disagree": 0}, "on_each_pair's_order": {"agree": 1, "disagree": 0}}, "HSE06-D3(BJ) against r²SCAN+rVV10": {"on_each_member's_sign": {"agree": 2, "disagree": 0}, "on_each_pair's_order": {"agree": 1, "disagree": 0}, "mean_difference": 0.08, "mean_absolute_difference_as_percent_of_the_mean_size": 6.2, "mean_absolute_difference_in_changes_between_members_as_percent_of_their_mean_size": 30.8}, "rev-vdW-DF2 against r²SCAN+rVV10": {"on_each_member's_sign": {"agree": 2, "disagree": 0}, "on_each_pair's_order": {"agree": 1, "disagree": 0}, "mean_difference": -0.125, "mean_absolute_difference_as_percent_of_the_mean_size": 9.6, "mean_absolute_difference_in_changes_between_members_as_percent_of_their_mean_size": 50.0}, "ωB97M-V against r²SCAN+rVV10": {"on_each_member's_sign": {"agree": 2, "disagree": 0}, "on_each_pair's_order": {"agree": 1, "disagree": 0}, "mean_difference": 0.195, "mean_absolute_difference_as_percent_of_the_mean_size": 15.0, "mean_absolute_difference_in_changes_between_members_as_percent_of_their_mean_size": 42.3}, "RPBE against r²SCAN+rVV10": {"on_each_member's_sign": {"agree": 2, "disagree": 0}, "on_each_pair's_order": {"agree": 1, "disagree": 0}, "mean_difference": -0.22, "mean_absolute_difference_as_percent_of_the_mean_size": 16.9, "mean_absolute_difference_in_changes_between_members_as_percent_of_their_mean_size": 130.8}}}, {"quantity": "the largest rise on the whole way from the reactants to the products, any desorption included, in eV", "methods_and_checks": ["Plane-wave PAW DFT on slabs in the DFT code, with no zero-point terms. A learned potential proposed the structures, r²SCAN+rVV10 converged them, and any other method is a single point on those. This sort of step missed our check against measurements. Against 4 measured apparent activation energies, of silanes with silica's OH and of water with Al–CH₃, with zero-point terms added, r²SCAN+rVV10 was off by 0.27 eV on average (31% of their mean size), and too low in 2. On the same structures the error was 0.26 eV (30%) in HSE06-D3(BJ), 0.28 eV (33%) in rev-vdW-DF2, 0.48 eV (56%) in RPBE. Of 5 differences over 0.3 eV between those cases, r²SCAN+rVV10 had the right sign in 3, and was off by 0.45 eV (55%) on average. One reference was measured in supercritical CO₂, and one is our slope through two measured rates. No barrier of a metal precursor, or on a nitride, was checked. As a rough test of energies, one molecule's ligand exchanges in r²SCAN+rVV10 released this share of a whole cycle's measured heat, which includes the film's condensation: 72% for Al₂O₃. RPBE has no dispersion term, so can put a state that dispersion binds, as it does a large adsorbed molecule, far too high. The methods' agreement is therefore also counted without it."], "members": [{"member": "0", "note": "Its own record lists a doubt. Its barrier is out of a deeper well, in which a ligand has passed to the surface.", "r²SCAN+rVV10": 1.17, "HSE06-D3(BJ)": 1.21, "rev-vdW-DF2": 0.98, "RPBE": 0.78, "ωB97M-V": 1.31}, {"member": "1", "note": "Its own record lists a doubt. Its step draws two distant sites together, and its energies may be far lower at a closer pair.", "r²SCAN+rVV10": 1.43, "HSE06-D3(BJ)": 1.55, "rev-vdW-DF2": 1.37, "RPBE": 1.38, "ωB97M-V": 1.68}], "agreement": {"margin": 0.03, "all methods but RPBE": {"on_each_member's_sign": {"agree": 2, "disagree": 0}, "on_each_pair's_order": {"agree": 1, "disagree": 0}}, "all methods": {"on_each_member's_sign": {"agree": 2, "disagree": 0}, "on_each_pair's_order": {"agree": 1, "disagree": 0}}, "HSE06-D3(BJ) against r²SCAN+rVV10": {"on_each_member's_sign": {"agree": 2, "disagree": 0}, "on_each_pair's_order": {"agree": 1, "disagree": 0}, "mean_difference": 0.08, "mean_absolute_difference_as_percent_of_the_mean_size": 6.2, "mean_absolute_difference_in_changes_between_members_as_percent_of_their_mean_size": 30.8}, "rev-vdW-DF2 against r²SCAN+rVV10": {"on_each_member's_sign": {"agree": 2, "disagree": 0}, "on_each_pair's_order": {"agree": 1, "disagree": 0}, "mean_difference": -0.125, "mean_absolute_difference_as_percent_of_the_mean_size": 9.6, "mean_absolute_difference_in_changes_between_members_as_percent_of_their_mean_size": 50.0}, "ωB97M-V against r²SCAN+rVV10": {"on_each_member's_sign": {"agree": 2, "disagree": 0}, "on_each_pair's_order": {"agree": 1, "disagree": 0}, "mean_difference": 0.195, "mean_absolute_difference_as_percent_of_the_mean_size": 15.0, "mean_absolute_difference_in_changes_between_members_as_percent_of_their_mean_size": 42.3}, "RPBE against r²SCAN+rVV10": {"on_each_member's_sign": {"agree": 2, "disagree": 0}, "on_each_pair's_order": {"agree": 1, "disagree": 0}, "mean_difference": -0.22, "mean_absolute_difference_as_percent_of_the_mean_size": 16.9, "mean_absolute_difference_in_changes_between_members_as_percent_of_their_mean_size": 130.8}}}, {"quantity": "the reaction energy, in eV", "methods_and_checks": ["Plane-wave PAW DFT on slabs in the DFT code, with no zero-point terms. A learned potential proposed the structures, r²SCAN+rVV10 converged them, and any other method is a single point on those. This sort of step missed our check against measurements. Against 4 measured apparent activation energies, of silanes with silica's OH and of water with Al–CH₃, with zero-point terms added, r²SCAN+rVV10 was off by 0.27 eV on average (31% of their mean size), and too low in 2. On the same structures the error was 0.26 eV (30%) in HSE06-D3(BJ), 0.28 eV (33%) in rev-vdW-DF2, 0.48 eV (56%) in RPBE. Of 5 differences over 0.3 eV between those cases, r²SCAN+rVV10 had the right sign in 3, and was off by 0.45 eV (55%) on average. One reference was measured in supercritical CO₂, and one is our slope through two measured rates. No barrier of a metal precursor, or on a nitride, was checked. As a rough test of energies, one molecule's ligand exchanges in r²SCAN+rVV10 released this share of a whole cycle's measured heat, which includes the film's condensation: 72% for Al₂O₃. RPBE has no dispersion term, so can put a state that dispersion binds, as it does a large adsorbed molecule, far too high. The methods' agreement is therefore also counted without it."], "members": [{"member": "0", "note": "Its own record lists a doubt. In RPBE another of its products lies lower. Its barrier is out of a deeper well, in which a ligand has passed to the surface.", "r²SCAN+rVV10": -1.53, "HSE06-D3(BJ)": -1.52, "rev-vdW-DF2": -1.33, "RPBE": -0.88, "ωB97M-V": -1.39}, {"member": "1", "note": "Its own record lists a doubt. Its step draws two distant sites together, and its energies may be far lower at a closer pair.", "r²SCAN+rVV10": 0.98, "HSE06-D3(BJ)": 1.08, "rev-vdW-DF2": 0.84, "RPBE": 0.39, "ωB97M-V": 1.06}], "agreement": {"margin": 0.03, "all methods but RPBE": {"on_each_member's_sign": {"agree": 2, "disagree": 0}, "on_each_pair's_order": {"agree": 1, "disagree": 0}}, "all methods": {"on_each_member's_sign": {"agree": 2, "disagree": 0}, "on_each_pair's_order": {"agree": 1, "disagree": 0}}, "HSE06-D3(BJ) against r²SCAN+rVV10": {"on_each_member's_sign": {"agree": 2, "disagree": 0}, "on_each_pair's_order": {"agree": 1, "disagree": 0}, "mean_difference": 0.055, "mean_absolute_difference_as_percent_of_the_mean_size": 4.4, "mean_absolute_difference_in_changes_between_members_as_percent_of_their_mean_size": 3.6}, "rev-vdW-DF2 against r²SCAN+rVV10": {"on_each_member's_sign": {"agree": 2, "disagree": 0}, "on_each_pair's_order": {"agree": 1, "disagree": 0}, "mean_difference": 0.03, "mean_absolute_difference_as_percent_of_the_mean_size": 13.5, "mean_absolute_difference_in_changes_between_members_as_percent_of_their_mean_size": 13.5}, "ωB97M-V against r²SCAN+rVV10": {"on_each_member's_sign": {"agree": 2, "disagree": 0}, "on_each_pair's_order": {"agree": 1, "disagree": 0}, "mean_difference": 0.11, "mean_absolute_difference_as_percent_of_the_mean_size": 8.8, "mean_absolute_difference_in_changes_between_members_as_percent_of_their_mean_size": 2.4}, "RPBE against r²SCAN+rVV10": {"on_each_member's_sign": {"agree": 2, "disagree": 0}, "on_each_pair's_order": {"agree": 1, "disagree": 0}, "mean_difference": 0.03, "mean_absolute_difference_as_percent_of_the_mean_size": 49.4, "mean_absolute_difference_in_changes_between_members_as_percent_of_their_mean_size": 49.4}}}]}